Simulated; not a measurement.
{"formula": "Ba3Ga2", "space_group": "P6_3/m", "property": "Bader charges", "method": {"name": "r²SCAN, with Bader's analysis of the density", "program": "our DFT code", "known_error": "In our tests on over 100 crystals, our DFT code's and VASP's mean charges of an element differed by 0.01 e in the median, and by about 0.3 e at most, in perchlorates, where our DFT code's match a calculation with all the electrons."}, "notes": ["Sites are numbered by element in the order of the structure's list, and are given only where an element's atoms differ by 0.05 e or more.", "A Bader charge is not an oxidation state: in a salt it's usually smaller, and in an alloy it also counts how the atoms share the space.", "Our own script averages the atoms' charges, and gives any maximum of the density on a bond between two like atoms of a non-metal or metalloid to those atoms.", "Electrons between the atoms, as in an electride, count as an atom's unless the density has a maximum there."], "caution": "The crystal's structure or ground state is in some doubt; see the notes after the results.", "values": {"mean_charges_e": {"Ba": 1.01, "Ga": -1.51}, "charges_of_unlike_sites_e": {"Ga1": -1.02, "Ga2": -2.01}, "mean_basin_volumes_Å3": {"Ba": 36.0, "Ga": 45.2}}, "structure": {"cell": {"a": 9.589, "c": 4.982}, "sites": [["Ba", "6h", 0.3844, 0.0948, 0.25], ["Ga", "2b", 0, 0, 0], ["Ga", "2c", "1/3", "2/3", 0.25]], "relaxed_in": "r²SCAN", "starting_structure": "a calculated one from the Open Quantum Materials Database"}, "ground_state": {"method": "r²SCAN", "program": "our DFT code", "energy_above_hull_meV_per_atom": 63, "magnetic_order": "antiferromagnetic"}, "notes_on_the_results": {"notes": ["The remaining notes are on the crystal's structure and ground state.", "Another structure of this formula, one built by analogy with a form of Eu₃Ga₂, in space group C2/c, lies 63 meV per atom below the crystal.", "DFT often gives a metal weak moments that the real one lacks, so this one's may not be real."]}, "run_times": {"this_property": ["Our DFT code, r²SCAN single point with Bader charges, 2 runs (20 atoms, 135 k-points, spin-polarised): 2.6 to 3.9 min each on 16 vCPUs (Intel Xeon)."]}}